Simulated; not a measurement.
{"formula": "Na4MnTeO6", "space_group": "C2", "property": "effective masses", "method": {"name": "r²SCAN+U without spin–orbit coupling or phonons, as the bare bands' conductivity masses, averaged over each edge's carriers at 300 K", "program": "The DFT code and BoltzTraP2 26.3.1"}, "notes": ["A carrier's mass is the harmonic mean over directions.", "The distance to the next band is the least at one k-point, among the states within 0.1 eV of the edge.", "The moments are held in their order, which a real crystal may have lost at 300 K. Another order, even of nearly the same energy, can halve or double a heavy mass.", "Values are capped at 50 mₑ. A heavier mass is only rough, and the interpolation's noise can make it far too light.", "These masses can depend strongly on the U, and with the same U two codes differed by a quarter in one of our tests. Real carriers in such a crystal may hop as small polarons, which are left out.", "The remaining notes are on the crystal's structure and ground state.", "In our tests on oxides of divalent Mn or Ni, the gap in r²SCAN with a U was mostly too narrow, by up to 1.8 eV.", "r²SCAN+U can choose the wrong magnetic order, or give one to a crystal that really has none."], "caution": "Some of these results are doubtful; see the notes after them.", "structure": {"cell": {"a": 5.565, "b": 9.571, "c": 5.675, "beta": 109.84}, "sites": [["Na", "2a", 0, 0, 0], ["Na", "2a", 0, 0.3207, 0], ["Na", "2a", 0, 0.6647, 0], ["Na", "2b", 0, 0.1614, 0.5], ["Mn", "2b", 0, 0.829, 0.5], ["Te", "2b", 0, 0.4943, 0.5], ["O", "4c", 0.2036, 0.6444, 0.711], ["O", "4c", 0.2184, 0.4867, 0.2954], ["O", "4c", 0.2274, 0.3534, 0.7123]], "relaxed_in": "r²SCAN+U (U = 1.7 eV on Mn)", "starting_structure": "a calculated one from the Open Quantum Materials Database"}, "values": {"electron_mass_mₑ": 0.45, "electron_masses_by_direction_mₑ": {"at 17° from the normal to the bc plane": 0.44, "along b": 0.45, "at 17° from c": 0.47}, "electron_density_of_states_mass_mₑ": 0.44, "effective_density_of_conduction_states_at_300_K_per_cm3": 7.4e+18, "distance_to_the_next_conduction_band_of_its_spin_eV": 1.59, "hole_mass_mₑ": 28, "hole_masses_by_direction_mₑ": {"along b": 20, "at 4° from a": 22, "at 4° from the normal to the ab plane": "over 50"}, "hole_density_of_states_mass_mₑ": 20, "effective_density_of_valence_states_at_300_K_per_cm3": 2.2e+21, "distance_to_the_next_valence_band_of_its_spin_eV": 0.0}, "ground_state": {"method": "r²SCAN+U", "program": "dft", "energy_above_hull_meV_per_atom": 9, "magnetic_order": "antiferromagnetic"}, "notes_on_the_results": {"notes": ["Holes: 19.5 mₑ along b, 22.1 at 4° from a and 83 at 4° from the normal to the ab plane, with a harmonic mean of 27.6. Their density-of-states mass, with all bands and valleys, is 19.7 mₑ. At the edge's own wavevector, the next band of its spin lies 0.14 eV lower. Among the states within 0.1 eV of the edge, that vertical distance falls to zero.", "The magnetic cell is twice as large as the crystal's primitive cell. That folds the bands, so the next band can be the same one, brought from another wavevector."], "on_the_method": {"known_error": "We have no test on magnets or on bands as narrow as its holes', whose masses depend strongly on the functional and the U, and whose real carriers often hop as small polarons."}}, "run_times": {"this_property": ["r²SCAN+U single point with band energies, 6 runs (24 atoms, 147 k-points, spin-polarised): from 27 s (bands at 1 k-point) to 2.5 min (bands at 320 k-points) on 16 vCPUs (Intel Xeon), summing to 8.8 min.", "BoltzTraP2, band interpolation and Boltzmann transport (24 atoms, 6 bands, 329 irreducible k-points): 4 s on 4 vCPUs (AMD EPYC).", "Together these used 2.3 vCPU-hours."]}}